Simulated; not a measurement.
{"formula": "Ba5Nd8Mn4O21", "space_group": "I4/m", "property": "magnetic ground state among collinear orders", "method": {"name": "r²SCAN+U (U = 1.7 eV on Mn)", "program": "our DFT code", "known_error": "On oxides and halides with a U in our tests, it told rightly whether a magnet has a net moment or is an antiferromagnet in 158 of 184, missed measured ordered moments by 0.3 μB on average, and gave an order to 10 of 11 that really have none. Its competing phases and elements may have used any of our builds. Put on one zero, their energies agreed within 0.13 meV per atom in nine of ten, but about one magnetic run in fifty ended in another state."}, "notes": ["The moments are spins alone, and a site's is that within a sphere whose radius is about 0.4 of its atom's shortest bond.", "A label such as O2 counts that element's sites, in the structure's order.", "Nd is calculated as trivalent, with its 4f electrons held in the core, so their moment and levels are left out. Its PAW file is pslibrary's, regenerated with an added f projector that was set by agreement with VASP.", "In our tests on oxides of divalent Mn or Ni, the gap in r²SCAN with a U was mostly too narrow, by up to 1.8 eV."], "caution": "Some of these results are doubtful; see the notes after them.", "values": {"magnetic_order_without_4f_moments": "antiferromagnetic", "kind_of_order_is_decided_in_this_method": true, "net_moment_without_4f_moments_μB_per_formula_unit": 0.0, "site_moments_without_4f_moments_μB": {"Mn": [3.99, -3.99], "O2": [0.06, -0.06], "O3": [0.04, -0.04], "O4": [0.04, -0.04]}, "list_of_orders": [{"order": "the ground state's order (spins opposed in all of the Mn–Mn pairs at 5.17 Å, half at 5.85 Å and half at 6.67 Å)", "energy_meV_per_magnetic_atom": -3.6}, {"order": "spins opposed in all of the Mn–Mn pairs at 5.17 Å, all at 5.85 Å and none at 6.67 Å", "energy_meV_per_magnetic_atom": -3.0}, {"order": "spins opposed in all of the Mn–Mn pairs at 5.17 Å, none at 5.85 Å and all at 6.67 Å", "energy_meV_per_magnetic_atom": -2.9}, {"order": "spins opposed in half of the Mn–Mn pairs at 5.17 Å, half at 5.85 Å and all at 6.67 Å", "energy_meV_per_magnetic_atom": -2.6}, {"order": "parallel spins", "energy_meV_per_magnetic_atom": 0}]}, "structure": {"cell": {"a": 14.272, "c": 5.908}, "sites": [["Ba", "2a", 0, 0, 0], ["Ba", "8h", 0.1357, 0.469, 0], ["Nd", "8h", 0.1681, 0.7531, 0], ["Nd", "8h", 0.3562, 0.5887, 0], ["Mn", "8h", 0.0405, 0.253, 0], ["O", "2b", 0, 0, 0.5], ["O", "8h", 0.0316, 0.6229, 0], ["O", "16i", 0.0458, 0.8207, 0.2469], ["O", "16i", 0.1469, 0.2608, 0.2448]], "relaxed_in": "r²SCAN+U (U = 1.7 eV on Mn)", "starting_structure": "a measured one from the Crystallography Open Database"}, "ground_state": {"method": "r²SCAN+U", "program": "our DFT code", "energy_above_hull_meV_per_atom": 0}, "notes_on_the_results": {"notes": ["By their coarse meshes of k-points, the list's energies can be several meV off.", "The lowest calculated mixture of competing phases rests on the fitted energy of Mn, with which that metal's compounds are usually off by 0.1 eV for each of its atoms, and seldom by over 0.3. Alloys and other metal-rich compounds of Mn are left out in r²SCAN+U, and one of them might lower the mixture.", "Spins are opposed in all of the Mn–Mn pairs at 5.17 Å and in half at 5.85 Å. The spins form alternating (101) layers, 1.4 to 2.7 Å apart.", "This is the lowest state found from nine collinear starts. The list's distances and energies, per Mn, are from rougher runs with fewer k-points, on the structure relaxed from parallel spins. With the full k-points, and relaxed only where that promised a gain, this state lies 3.6 meV per Mn below parallel spins. Relaxing this order promised next to no gain, so its structure is the one to which the parallel start relaxed. The list leaves out further states, from −2.0 up."]}}